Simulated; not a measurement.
{"formula": "Pt3Ag", "space_group": "Pm-3m", "property": "electric field gradients and quadrupole couplings", "method": {"name": "r²SCAN", "program": "dft", "known_error": "In our tests on 74 crystals, 83 quadrupole couplings of various elements lay typically 10% from the measured ones, and within 25% four times in five, though small ones can be far off."}, "notes": ["The gradients are for atoms at rest. Vzz is the tensor's principal value of largest size.", "Spin–orbit coupling is left out, which can move the gradients at and beside Pt. In our tests it moved some heavy elements' by next to nothing, and Bi's in Bi₂Se₃ by over half.", "The remaining notes are on the crystal's structure and ground state.", "A real form can lie above another if it is made at high pressure or temperature. DFT can also misrank two forms, as r²SCAN puts rutile above anatase, and hcp Co above bcc."], "caution": "The crystal's structure or ground state is in some doubt; see the notes after the results.", "structure": {"cell": {"a": 3.968}, "sites": [["Pt", "3c", 0, 0.5, 0.5], ["Ag", "1a", 0, 0, 0]], "relaxed_in": "r²SCAN", "starting_structure": "a calculated one from the Materials Project"}, "values": {"sites": {"Pt": {"Vzz_1e21_V_per_m2": null}, "Ag": {"Vzz_1e21_V_per_m2": 0.0}}}, "ground_state": {"method": "r²SCAN", "program": "dft", "energy_above_hull_meV_per_atom": 44, "magnetic_order": "none"}, "notes_on_the_results": {"notes": ["In 10²¹ V/m², Vzz comes out as +1.08 (asymmetry 0.00) at Pt. That isn't given as a value, since it's what is left of large parts that cancel, on which our codes have disagreed.", "The remaining notes are on the crystal's structure and ground state.", "Another structure of this formula, one from Alexandria in space group R-3m, lies 16 meV per atom below the crystal."]}, "run_times": {"this_property": ["r²SCAN single point with electric field gradients, 2 runs (4 atoms): 16 s (16,000 k-points) and 20 s (6,912 k-points) on 4 vCPUs."]}}